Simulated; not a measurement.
{"formula": "CaLaBiO", "space_group": "P4/nmm", "property": "optical response and colour of a metal", "method": {"name": "r²SCAN+rVV10", "program": "dft", "known_error": "In our tests on 21 metals, its reflectance near 633 nm missed the measured one by 4 percentage points in the median, but by 19 to 28 in copper, TiN and AuAl₂, and in an earlier test by 38 in VN."}, "notes": ["The spectrum is that of independent particles, without local fields or spin–orbit coupling. The free electrons' damping isn't calculated, but taken as 0.1 eV. The transitions between bands are smeared by 0.1 eV, and their lifetimes, which would smooth peaks and dips, are left out.", "A reflectance is a flat surface's at normal incidence, and the colour is that of its mirror reflection in daylight. They and ε are means over polarisations. The film is free-standing and has that mean ε, and the sunlight is AM1.5G. The sphere is far smaller than the wavelength, and a value for a range is a mean over photon energy.", "r²SCAN+rVV10 misplaces the f levels of La, so the transitions from or to them are unreliable."], "caution": "Some of these results are doubtful; see the notes after them.", "structure": {"origin_choice": 2, "cell": {"a": 4.761, "c": 8.972}, "sites": [["Ca", "2c", 0.25, 0.25, 0.3396], ["La", "2a", 0.75, 0.25, 0], ["Bi", "2c", 0.25, 0.25, 0.702], ["O", "2c", 0.25, 0.25, 0.0822]], "relaxed_in": "r²SCAN+rVV10", "starting_structure": "a calculated one from the Alexandria database"}, "values": {"unscreened_plasma_energy_of_free_electrons_eV": null, "polarisation_of_plasmon_and_onset": "none, as they are those of the mean ε", "lowest_plasmon_eV": null, "interband_onset_eV": null, "reflectance_percent": {"450 nm": 42, "550 nm": 34, "633 nm": 30, "650 nm": 30}, "permittivity_at_633_nm": {"ε1": 12, "ε2": 2.4}, "interband_ε2": {"0.5 eV": 6.2, "0.75 eV": 3.9, "1 eV": 2.5, "1.25 eV": 1.5, "1.5 eV": 1.5, "2 eV": 2.5, "3 eV": 17, "5 eV": 6.2}, "colour_CIELAB": {"L*": 65, "a*": 0, "b*": -9, "C*": 9}, "sunlight_absorbed_by_an_opaque_piece_percent": 70, "daylight_through_a_10_nm_film_percent": 51, "width_of_hyperbolic_range_eV": 0.0, "absorption_of_a_small_sphere_in_water_um2_per_um3": {"400 to 700 nm": 5.6, "700 to 1350 nm": 2.0}, "mean_interband_ε2_from_800_to_2500_nm": 2.8}, "ground_state": {"method": "r²SCAN+rVV10", "program": "dft", "energy_above_hull_meV_per_atom": 92, "magnetic_order": "none"}, "notes_on_the_results": {"notes": ["In this method it is a semimetal, whose few free carriers depend on how the Fermi level is smeared. Their plasma energy comes out about 1.2 eV (1.3 across c and 0.9 along c), which is too rough to count as a value, and the plasmon gets none either.", "Up to 8 eV, the mean ε₂ of the transitions between bands has a local peak of 17 at 3.1 eV. It is already over 1 at 0.3 eV, the lowest energy that is looked at, so no onset is given.", "Between 0.5 and 5 eV, a small sphere of it in water absorbs with its most prominent peak at 0.55 eV, where its cross-section for each volume is 7.1 μm² per μm³ and ε is −1.7 + 6.8i for the polarisation that absorbs most. By 5 eV that cross-section has risen further, to 61. The sphere's plasmon needs ε₁ near −3.5 and a small ε₂.", "From 3.43 eV to 3.95 eV, ε₁ is negative for one polarisation and positive for another, and that is the widest of several such stretches. But to count as hyperbolic it has to be larger in size than ε₂ in both, and no such range is 0.05 eV wide. Within that stretch it comes nearest at 3.80 eV, where ε is 2.0 + 8.9i across c and −1.9 + 9.9i along c.", "The remaining notes are on the crystal's structure and ground state.", "The ground state's bands, in r²SCAN+rVV10, touch or overlap only slightly, and that functional can close a real gap.", "Spin–orbit coupling takes the ground state's density of states at the Fermi level from 0.18 to 0.13 per eV per atom."]}, "run_times": {"this_property": ["r²SCAN+rVV10 single point with independent-particle optics (8 atoms, 294 k-points, 147-point k-mesh for the optics, 134 bands, k·p interpolation between the k-points): 89 s on 4 vCPUs (Intel Xeon)."]}}